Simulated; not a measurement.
{"formula": "MnRhSb6", "space_group": "C2/m", "property": "magnetic ground state among collinear orders", "method": {"name": "r²SCAN+rVV10", "program": "dft", "known_error": "On metals of V to Ni other than oxides and halides in our tests, it told rightly whether a magnet has a net moment or is an antiferromagnet in 82 of 96, made strong magnets' net moments 14% too large on average, and gave moments to 13 of 22 that have no magnetic order. Its competing phases and elements may have used any of our builds. Put on one zero, their energies agreed within 0.13 meV per atom in nine of ten, but about one magnetic run in fifty ended in another state."}, "notes": ["The moments are spins alone, and a site's is that within a sphere whose radius is about 0.4 of its atom's shortest bond.", "A label such as Sb3 counts that element's sites, in the structure's order.", "The values with spin–orbit coupling rest on a further run, with no atom moved and the spins started along c. All the others leave it out.", "Plain r²SCAN's moments in the antiferromagnetic metals that we tested were about right where the measured ones are large, but 1 to 2 μB too high where those are about 2 μB or less. Plain r²SCAN also gives moments, small or large, to many metals that have no magnetic order."], "caution": "Some of these results are doubtful; see the notes after them.", "structure": {"cell": {"a": 13.189, "b": 9.346, "c": 9.371, "beta": 134.76}, "sites": [["Mn", "4e", 0.25, 0.25, 0], ["Rh", "4f", 0.25, 0.25, 0.5], ["Sb", "4i", 0.1535, 0, 0.807], ["Sb", "4i", 0.1639, 0, 0.5109], ["Sb", "8j", -0.0021, 0.3461, 0.6567], ["Sb", "8j", 0.1537, 0.1592, 0.1571]], "relaxed_in": "r²SCAN+rVV10", "starting_structure": "a calculated one from the Alexandria database"}, "values": {"magnetic_order": "antiferromagnetic", "kind_of_order_is_decided_in_this_method": true, "net_moment_μB_per_formula_unit": 0.0, "site_moments_μB": {"Mn": [3.31, -3.31], "Sb3": [0.06, -0.06], "Sb4": [0.06, -0.06]}, "with_spin_orbit": {"sizes_of_spin_moments_μB": {"Mn": 3.32}}, "without_it_on_the_same_k_points": {"sizes_of_spin_moments_μB": {"Mn": 3.32}}, "list_of_orders": [{"order": "the ground state's order (spins opposed in all of the Mn–Mn pairs at 4.68 Å, all at 6.60 Å and all at 6.69 Å)", "energy_meV_per_magnetic_atom": -104}, {"order": "spins opposed in all of the Mn–Mn pairs at 4.68 Å, all at 6.60 Å and none at 6.69 Å", "energy_meV_per_magnetic_atom": -30}, {"order": "spins opposed in none of the Mn–Mn pairs at 4.68 Å, all at 6.60 Å and all at 6.69 Å", "energy_meV_per_magnetic_atom": -30}, {"order": "spins opposed in all of the Mn–Mn pairs at 4.68 Å, none at 6.60 Å and none at 6.69 Å", "energy_meV_per_magnetic_atom": -22}, {"order": "parallel spins", "energy_meV_per_magnetic_atom": 0}]}, "ground_state": {"method": "r²SCAN+rVV10", "program": "dft", "energy_above_hull_meV_per_atom": 42}, "notes_on_the_results": {"notes": ["By their coarse meshes of k-points, the list's energies can be several meV off.", "Spins are opposed in all of the Mn–Mn pairs at 4.67 Å and in all at 6.59 Å. The spins form alternating (110) layers, 3.3 Å apart.", "This is the lowest state found from nine collinear starts. The list's distances and energies, per Mn, are from rougher runs with fewer k-points, on the structure relaxed from parallel spins. With the two compared states relaxed and with the full k-points, this state lies 114 meV per Mn below parallel spins. The list leaves out further states, from −16.4 up."]}}